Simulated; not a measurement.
{"formula": "GaAl2(PO4)3", "space_group": "C2", "property": "effective masses", "method": {"name": "r²SCAN without spin–orbit coupling or phonons, as the bare bands' conductivity masses, averaged over each edge's carriers at 300 K", "program": "The DFT code and BoltzTraP2 26.3.1", "known_error": "We have no test on bands as narrow as its holes', whose masses depend strongly on the functional, and whose real carriers often hop as small polarons, while in our tests the electrons' masses of 12 semiconductors were 8% off HSE06's."}, "notes": ["A carrier's mass is the harmonic mean over directions.", "The distance to the next band is the least at one k-point, among the states within 0.1 eV of the edge.", "Coordinates of k are in the reciprocal axes of the conventional cell.", "The remaining notes are on the crystal's structure and ground state.", "The gap in r²SCAN is typically 20 to 30% too narrow, by our tests."], "values": {"electron_mass_mₑ": 0.62, "electron_masses_by_direction_mₑ": {"at 2° from a": 0.54, "along b": 0.62, "at 2° from the normal to the ab plane": 0.72}, "electron_density_of_states_mass_mₑ": 0.6, "effective_density_of_conduction_states_at_300_K_per_cm3": 1.2e+19, "conduction_bottom_at": "Γ", "distance_to_the_next_conduction_band_eV": 1.41, "hole_mass_mₑ": 10, "hole_masses_by_direction_mₑ": {"at 8° from the normal to the ab plane": 4.9, "at 8° from a": 19, "along b": 25}, "hole_density_of_states_mass_mₑ": 16, "effective_density_of_valence_states_at_300_K_per_cm3": 1.6e+21, "valence_top_at": "near k = (1, 0.28, 0)", "distance_to_the_next_valence_band_eV": 0.0}, "structure": {"cell": {"a": 8.539, "b": 4.942, "c": 10.993, "beta": 90.58}, "sites": [["Ga", "2a", 0, 0.0021, 0], ["Al", "4c", 0.2304, 0.6976, 0.3329], ["P", "2b", 0, 0.0005, 0.5], ["P", "4c", 0.2292, 0.6994, 0.8322], ["O", "4c", 0.06, 0.8204, 0.3974], ["O", "4c", 0.0674, 0.7994, 0.8721], ["O", "4c", 0.1304, 0.1819, 0.55], ["O", "4c", 0.1589, 0.212, 0.0578], ["O", "4c", 0.2068, 0.3771, 0.2699], ["O", "4c", 0.2108, 0.4106, 0.7849]], "relaxed_in": "r²SCAN", "starting_structure": "a calculated one from the Materials Project"}, "ground_state": {"method": "r²SCAN", "program": "dft", "energy_above_hull_meV_per_atom": 0, "magnetic_order": "none"}, "run_times": {"this_property": ["r²SCAN single point with band energies, 5 runs (18 atoms, 50 k-points): from 10 s (bands at 70 k-points) to 30 s (bands at 320 k-points) on 16 vCPUs (AMD EPYC), summing to 99 s.", "r²SCAN single point with band energies (18 atoms, 50 k-points, bands at 1 k-point): 11 s on 4 vCPUs (AMD EPYC).", "BoltzTraP2, band interpolation and Boltzmann transport (18 atoms, 7 bands, 547 irreducible k-points): 6 s on 4 vCPUs (Intel Xeon).", "Together these used 28 vCPU-minutes."]}}